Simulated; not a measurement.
{"material": "amorphous SiO₂/largely crystalline HfO₂ with an oxide layer of 50% Ac and 50% Tl, at 3.6×10¹⁴ cations/cm²", "family": "thinner and thicker dipole layers between amorphous silica and largely crystalline hafnia", "design": {"dopant": "Ac", "codopant": "Tl", "share": 50, "cations": 4}, "added_cations_1e14_per_cm2": {"Ac": 1.81, "Tl": 1.81}, "method": "Learned potentials made this structure. NEP89 quenched the two films, and PET-MAD relaxed them, and then, with every mass set to 25 u, melted the middle of the stack at 5000 K, held it at 3200 K for 4.5 ps, cooled it to 1400 K in 9 ps and then to 100 K, and relaxed it. r²SCAN at 500 eV (PAW, Γ point, dipole correction) then relaxed it for up to 12 steps, towards 0.12 eV/Å. Atoms tagged 0 stayed where the potentials put them, and those tagged 2 moved as one body. The undoped stacks' and crystalline oxides' values were calculated beforehand in the DFT code, with the same PAW files. A threshold shift is the vacuum step of a blank, which is the same stack with a layer of HfO₂, less this stack's. The blank's layer has as many cations as this one. What HSE06 adds to the blank is taken from a blank with eight. No cell was tested for whether bonds still join the silica to the hafnia.", "check_against_measurements": "At this dose the method failed its check. With La, Al and Y, mean shifts from the blank were 0.165 V off, where predicting no shift gives 0.166, though the three came out in the measured order. From the stack with no layer, which wasn't the check's zero, they were 0.05 V off. The measured values were interpolated or scaled from other doses, and the other elements and quantities are unchecked at this one. No measured shift was compared for Ac. No measured shift was compared for Tl.", "limits": "There is no silicon channel, gate metal or fixed charge, and the layer was put at the interface by hand. The potentials have no explicit long-range electrostatics. PET-MAD's energies favour large dipoles more than r²SCAN's do, so it probably exaggerates differences between layers. The slab's free faces can set its gap. The melt's height is fixed by an assumed volume for each oxide, which the added thickness mostly repeats.", "note": "This is one small glass. Its step scatters from glass to glass by 0.6 to 1.2 V, depending on the layer, so only the mean of many is a prediction. A state's shares are as the DFT code divides it among the atoms, and another division would give other shares.", "zero_of_the_shifts": "The blank only adds HfO₂ to HfO₂, which should shift nothing, yet its vacuum step lies 0.21 ± 0.05 V from that of the stack with no layer, for an unknown cause. So the zero of these shifts is unsure by about that much, and those from the blank were mostly more negative than the measured ones.", "threshold_shift_of_all_cells_V": {"mean": -0.551, "standard_error": 0.073, "cells": 127, "mean_from_the_stack_with_no_layer": -0.332}, "r2SCAN": {"vacuum_step_hafnia_less_silica_eV": -0.705, "slab_gap_eV": 4.107, "highest_filled_state_shares": {"Si": 0.04, "O": 0.64, "Hf": 0.0, "Ac": 0.0, "Tl": 0.32}, "lowest_empty_state_shares": {"Si": 0.34, "O": 0.51, "Hf": 0.0, "Ac": 0.0, "Tl": 0.14}, "threshold_shift_V": -1.51, "largest_force_left_eV_per_angstrom": 0.069, "dopants": {"Ac": {"effective_coordination_number": 5.76, "oxygen_bond_angstrom": 2.54, "share_of_its_oxygens_on_Si": 0.5, "share_of_its_oxygens_on_Hf": 0.75}, "Tl": {"effective_coordination_number": 4.9, "oxygen_bond_angstrom": 2.725, "share_of_its_oxygens_on_Si": 1.0, "share_of_its_oxygens_on_Hf": 0.0}}, "Si_O_Si_bridges": 42, "oxygens_on_one_Si": 11, "O_O_bonds": 0}, "structure_from_the_learned_potentials": {"cell_angstrom": [10.5, 10.5, 28.0], "elements": "Si O Si Si Si O O Si O O Si O O O O O Si O Si O O O O Si O Si Si O O O O Si O O O Si Si Si O O O Si Si Si Si O Si O O O O O O Si O O Si O O O O O O O O O Si O O Si O O Hf Hf O O O O Hf O Hf O O O O O O O Hf O O O O Hf Hf O O O Hf Hf O O Hf Hf O O O Hf O O O O O O O Hf Hf O Hf O O O O O O O O Hf O Hf O Hf Hf O O Hf O Hf O Hf O Hf Hf O Ac O O Tl O Tl O Ac", "tags": "00010100000110000111010101100011010000111011011010101100001101001110101121222121112211121121222212212221221122112221221111221112121121122122111111111111", "positions_angstrom": [[4.517, 4.554, 6.266], [3.075, 4.313, 6.959], [4.161, 9.939, 6.283], [5.399, 10.027, 14.939], [8.043, 7.101, 6.349], [1.71, 2.037, 11.927], [4.951, 3.144, 5.61], [3.866, 0.668, 8.764], [1.1, 3.578, 8.626], [8.564, 9.489, 8.715], [5.426, 1.963, 6.626], [8.685, 10.456, 14.058], [9.863, 2.921, 12.816], [9.339, 2.092, 8.354], [1.422, 2.11, 6.519], [8.844, 5.83, 5.752], [1.598, 0.598, 7.099], [6.326, 9.574, 13.643], [3.09, 1.117, 11.841], [6.59, 0.57, 9.685], [9.036, 8.365, 6.411], [2.425, 5.95, 13.482], [6.899, 2.22, 7.192], [6.856, 4.56, 13.343], [2.257, 0.732, 8.578], [1.179, 9.496, 12.975], [7.71, 10.071, 9.971], [7.51, 6.721, 7.846], [4.508, 1.939, 7.98], [8.569, 0.456, 6.457], [0.134, 0.12, 12.311], [7.88, 9.326, 13.157], [5.689, 4.797, 7.373], [6.278, 3.048, 13.572], [2.621, 10.382, 6.064], [6.006, 6.187, 8.145], [9.541, 4.578, 6.468], [8.461, 1.982, 6.973], [6.029, 10.235, 16.457], [1.029, 7.955, 12.545], [8.529, 7.887, 13.4], [9.264, 9.726, 7.247], [0.93, 6.434, 13.253], [10.047, 0.155, 14.932], [1.624, 3.633, 7.073], [3.841, 0.781, 10.417], [0.397, 1.686, 12.812], [5.227, 0.574, 5.812], [5.773, 5.966, 9.697], [0.638, 4.596, 6.208], [0.019, 5.479, 12.242], [5.017, 7.252, 7.424], [0.373, 1.52, 14.478], [4.805, 2.487, 14.034], [9.304, 4.631, 8.101], [4.519, 5.859, 5.275], [5.155, 7.275, 5.798], [0.322, 10.137, 7.292], [7.987, 9.563, 11.469], [4.1, 2.12, 12.595], [6.736, 7.377, 5.414], [4.838, 1.012, 14.683], [4.384, 8.617, 5.377], [4.37, 9.854, 7.923], [4.212, 8.937, 15.229], [9.687, 3.658, 10.49], [9.517, 4.259, 11.959], [8.979, 3.137, 5.951], [5.489, 7.842, 17.399], [10.008, 3.449, 8.986], [2.638, 10.193, 12.593], [7.94, 4.569, 12.106], [3.902, 2.793, 21.205], [2.212, 6.314, 18.529], [9.145, 1.382, 20.72], [3.904, 1.421, 22.679], [2.155, 3.911, 20.903], [2.281, 2.562, 17.051], [0.403, 2.797, 21.2], [7.452, 2.564, 19.07], [5.805, 1.171, 18.575], [2.655, 5.226, 16.695], [5.65, 1.383, 20.719], [3.9, 6.681, 22.65], [0.121, 6.319, 14.676], [0.442, 5.303, 18.374], [9.73, 0.045, 16.504], [2.157, 9.168, 20.891], [5.618, 6.302, 18.662], [5.767, 2.549, 17.124], [7.402, 4.242, 22.723], [8.833, 5.372, 16.809], [3.899, 4.239, 22.725], [0.406, 8.051, 21.171], [5.65, 5.389, 22.289], [9.151, 3.908, 20.908], [2.137, 10.301, 17.111], [3.908, 9.477, 22.709], [9.155, 0.127, 22.297], [0.522, 9.085, 17.448], [5.65, 3.909, 20.913], [0.404, 4.242, 22.718], [7.405, 8.048, 21.175], [3.974, 3.703, 17.276], [0.402, 6.681, 22.643], [5.648, 6.636, 20.697], [3.934, 2.498, 19.033], [9.219, 6.413, 18.568], [5.66, 9.166, 20.894], [2.155, 6.641, 20.693], [3.745, 7.767, 19.062], [7.415, 5.222, 18.884], [7.4, 1.423, 22.68], [0.407, 9.479, 22.709], [0.404, 1.422, 22.67], [9.248, 1.344, 18.541], [3.906, 8.049, 21.173], [7.4, 6.682, 22.652], [7.387, 3.885, 17.379], [7.562, 0.045, 18.472], [7.089, 7.795, 15.572], [0.309, 10.483, 18.844], [9.146, 6.638, 20.694], [7.409, 9.478, 22.714], [7.474, 7.751, 18.999], [3.922, 5.161, 18.849], [0.39, 7.773, 19.037], [2.154, 5.389, 22.282], [5.657, 5.098, 16.923], [7.4, 2.795, 21.206], [0.431, 2.48, 19.041], [7.306, 8.82, 17.266], [9.152, 5.389, 22.284], [0.679, 9.498, 14.567], [5.659, 5.593, 13.096], [5.657, 0.127, 22.298], [2.158, 1.385, 20.718], [8.624, 6.705, 15.106], [9.155, 9.166, 20.892], [2.158, 0.127, 22.295], [8.996, 2.669, 16.995], [2.143, 1.266, 18.579], [3.772, 9.019, 17.338], [2.128, 7.774, 17.059], [0.497, 3.998, 16.259], [9.273, 7.911, 16.986], [4.147, 0.018, 18.608], [6.033, 3.335, 10.148], [7.739, 4.959, 14.638], [4.757, 7.262, 11.303], [4.109, 3.559, 15.023], [4.258, 6.274, 14.914]]}, "structure_after_r2SCAN": {"cell_angstrom": [10.5, 10.5, 28.0], "elements": "Si O Si Si Si O O Si O O Si O O O O O Si O Si O O O O Si O Si Si O O O O Si O O O Si Si Si O O O Si Si Si Si O Si O O O O O O Si O O Si O O O O O O O O O Si O O Si O O Hf Hf O O O O Hf O Hf O O O O O O O Hf O O O O Hf Hf O O O Hf Hf O O Hf Hf O O O Hf O O O O O O O Hf Hf O Hf O O O O O O O O Hf O Hf O Hf Hf O O Hf O Hf O Hf O Hf Hf O Ac O O Tl O Tl O Ac", "tags": "00010100000110000111010101100011010000111011011010101100001101001110101121222121112211121121222212212221221122112221221111221112121121122122111111111111", "positions_angstrom": [[4.517, 4.554, 6.266], [3.075, 4.313, 6.959], [4.161, 9.939, 6.283], [6.056, 9.895, 14.875], [8.043, 7.101, 6.349], [2.304, 2.041, 12.09], [4.951, 3.144, 5.61], [3.866, 0.668, 8.764], [1.1, 3.578, 8.626], [8.564, 9.489, 8.715], [5.426, 1.963, 6.626], [9.249, 10.302, 14.01], [10.491, 2.946, 12.812], [9.339, 2.092, 8.354], [1.422, 2.11, 6.519], [8.844, 5.83, 5.752], [1.598, 0.598, 7.099], [6.918, 9.418, 13.563], [3.599, 1.049, 11.893], [6.921, 0.722, 9.98], [9.036, 8.365, 6.411], [3.069, 5.974, 13.184], [6.899, 2.22, 7.192], [7.419, 4.523, 13.382], [2.257, 0.732, 8.578], [1.702, 9.423, 12.883], [7.974, 10.122, 10.081], [7.51, 6.721, 7.846], [4.508, 1.939, 7.98], [8.569, 0.456, 6.457], [0.692, 0.101, 12.25], [8.465, 9.152, 13.109], [5.689, 4.797, 7.373], [6.956, 2.947, 13.422], [2.621, 10.382, 6.064], [6.006, 6.187, 8.145], [9.541, 4.578, 6.468], [8.461, 1.982, 6.973], [6.648, 10.073, 16.425], [1.544, 7.919, 12.35], [9.17, 7.726, 13.246], [9.264, 9.726, 7.247], [1.54, 6.354, 12.963], [10.592, -0.005, 14.887], [1.624, 3.633, 7.073], [4.049, 0.729, 10.364], [0.931, 1.638, 12.834], [5.227, 0.574, 5.812], [5.786, 5.963, 9.69], [0.638, 4.596, 6.208], [0.725, 5.379, 11.883], [5.017, 7.252, 7.424], [0.875, 1.396, 14.475], [5.506, 2.36, 13.936], [9.304, 4.631, 8.101], [4.519, 5.859, 5.275], [5.155, 7.275, 5.798], [0.322, 10.137, 7.292], [8.49, 9.504, 11.452], [4.765, 1.961, 12.514], [6.736, 7.377, 5.414], [5.573, 0.901, 14.605], [4.384, 8.617, 5.377], [4.37, 9.854, 7.923], [4.873, 8.812, 15.14], [9.782, 3.512, 10.519], [10.083, 4.246, 11.919], [8.979, 3.137, 5.951], [6.29, 7.668, 17.257], [10.008, 3.449, 8.986], [3.176, 10.119, 12.612], [8.625, 4.77, 12.309], [4.703, 2.612, 21.066], [2.98, 6.146, 18.405], [9.947, 1.201, 20.58], [4.706, 1.239, 22.54], [2.956, 3.729, 20.764], [3.085, 2.349, 16.923], [1.205, 2.615, 21.061], [8.213, 2.416, 18.92], [6.556, 1.039, 18.433], [3.378, 5.042, 16.596], [6.452, 1.201, 20.58], [4.701, 6.499, 22.511], [0.718, 6.122, 14.361], [1.217, 5.134, 18.3], [10.332, -0.187, 16.458], [2.958, 8.986, 20.752], [6.38, 6.13, 18.525], [6.532, 2.391, 16.956], [8.204, 4.06, 22.584], [9.662, 5.19, 16.655], [4.7, 4.057, 22.586], [1.207, 7.869, 21.032], [6.452, 5.207, 22.15], [9.952, 3.726, 20.769], [2.91, 10.116, 16.989], [4.71, 9.295, 22.57], [9.957, -0.055, 22.158], [1.298, 8.899, 17.312], [6.452, 3.727, 20.774], [1.206, 4.06, 22.579], [8.207, 7.866, 21.036], [4.744, 3.537, 17.164], [1.203, 6.499, 22.504], [6.449, 6.454, 20.558], [4.743, 2.338, 18.902], [10.004, 6.226, 18.43], [6.461, 8.984, 20.755], [2.956, 6.459, 20.554], [4.544, 7.592, 18.928], [8.201, 5.066, 18.704], [8.201, 1.241, 22.541], [1.208, 9.297, 22.57], [1.206, 1.24, 22.531], [10.002, 1.183, 18.41], [4.708, 7.867, 21.034], [8.201, 6.5, 22.512], [8.14, 3.75, 17.176], [8.303, -0.098, 18.373], [7.926, 7.847, 15.428], [1.081, 10.314, 18.688], [9.948, 6.456, 20.555], [8.21, 9.296, 22.575], [8.279, 7.589, 18.869], [4.674, 4.994, 18.747], [1.194, 7.612, 18.896], [2.955, 5.207, 22.143], [6.365, 4.939, 16.836], [8.201, 2.613, 21.067], [1.201, 2.313, 18.876], [8.087, 8.706, 17.19], [9.954, 5.207, 22.145], [1.232, 9.362, 14.477], [6.19, 5.474, 13.029], [6.459, -0.055, 22.159], [2.96, 1.203, 20.578], [9.313, 6.57, 15.012], [9.956, 8.984, 20.753], [2.959, -0.055, 22.156], [9.721, 2.471, 16.842], [2.92, 1.074, 18.445], [4.576, 8.878, 17.262], [2.929, 7.599, 16.912], [1.245, 3.781, 16.196], [10.062, 7.693, 16.849], [4.889, -0.132, 18.542], [6.265, 3.343, 10.282], [8.143, 4.886, 14.786], [5.153, 7.316, 11.425], [4.81, 3.434, 14.909], [4.78, 6.181, 14.841]]}, "run_times": ["melt and quench of 2 cells with the learned potential PET-MAD, 64 runs (152 atoms): 2,760 to 8,044 s each on 4 vCPUs (AMD EPYC).", "r²SCAN relaxation, 127 runs (152 atoms): 263 to 1,882 s each on 16 vCPUs (AMD EPYC, Intel Xeon).", "HSE06 single point, 4 runs (152 atoms): 665 to 1,235 s each on 16 vCPUs (AMD EPYC, Intel Xeon)."]}